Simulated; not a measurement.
{"formula": "Cs2CdGe3S8", "space_group": "P2_12_12_1", "property": "relaxed structure and ground state", "method": {"name": "vdW-DF2", "program": "VASP 6.6.1", "in_general": "The crystal is relaxed with density functional theory in VASP, a plane-wave PAW code, using vdW-DF2, a nonlocal van der Waals functional, with spin. DFT starts from a learned potential's guess (PET-MAD or PET-OMat) where that lies near the starting structure, and from the starting structure too where the guess goes far. A few collinear magnetic orders are tried wherever a moment survives, and the relaxation keeps the starting symmetry unless such an order lowers it. All this is at 0 K, for perfectly ordered crystals, without zero-point energy, spin–orbit coupling or a Hubbard U. VASP gives the energies, forces and stresses, and our own optimiser moves the atoms and the cell, with the stress corrected for the finite cutoff."}, "values": {"volume_Å3_per_atom": 31.26, "density_g_per_cm3": 3.24, "formation_energy_eV_per_atom": -0.759, "band_gap_eV": 1.76, "least_direct_gap_eV": 1.76, "magnetic_order": "none"}, "structure": {"cell": {"a": 7.663, "b": 12.826, "c": 17.808}, "sites": [["Cs", "4a", 0.2258, 0.1943, 0.3478], ["Cs", "4a", 0.2466, 0.131, 0.9465], ["Cd", "4a", 0.0258, 0.9985, 0.6527], ["Ge", "4a", 0.0258, 0.5324, 0.345], ["Ge", "4a", 0.2325, 0.5503, 0.6759], ["Ge", "4a", 0.241, 0.5576, 0.0169], ["S", "4a", 0.0019, 0.1206, 0.7706], ["S", "4a", 0.0051, 0.4229, 0.2375], ["S", "4a", 0.0083, 0.1173, 0.5313], ["S", "4a", 0.0094, 0.4125, 0.4468], ["S", "4a", 0.2144, 0.132, 0.1508], ["S", "4a", 0.21, 0.3758, 0.6362], ["S", "4a", 0.232, 0.3825, 0.0549], ["S", "4a", 0.2371, 0.3677, 0.8422]], "relaxed_in": "vdW-DF2", "starting_structure": "a measured one from the Crystallography Open Database", "before_relaxation": {"space_group": "P2_12_12_1", "cell": {"a": 7.419, "b": 12.51, "c": 17.084}, "sites": [["Cs", "4a", 0.231, 0.1928, 0.3487], ["Cs", "4a", 0.2479, 0.1322, 0.9452], ["Cd", "4a", 0.0298, 0.9992, 0.6518], ["Ge", "4a", 0.029, 0.5297, 0.3461], ["Ge", "4a", 0.2315, 0.5481, 0.6774], ["Ge", "4a", 0.239, 0.5552, 0.0172], ["S", "4a", 0.0041, 0.1182, 0.7701], ["S", "4a", 0.009, 0.4218, 0.2393], ["S", "4a", 0.0097, 0.1158, 0.5307], ["S", "4a", 0.0124, 0.4124, 0.448], ["S", "4a", 0.2104, 0.1294, 0.15], ["S", "4a", 0.2138, 0.3768, 0.6371], ["S", "4a", 0.2323, 0.3833, 0.056], ["S", "4a", 0.2336, 0.3716, 0.8437]]}}, "measured": ["Measured at an unlisted temperature: a = 7.419 Å, b = 12.510 Å and c = 17.084 Å (Morris et al., Chemistry of Materials, 2013; COD 4001809). The relaxed volume is 10.4% larger. In the measured cell, the relaxed fractional coordinates put every atom within 0.07 Å of its measured place."], "notes_on_the_results": {"notes": ["Relaxed Cs₂CdGe₃S₈: space group P2_12_12_1, 56 atoms in the primitive cell, 31.26 Å³ per atom, 3.24 g/cm³", "Neighbours: Cs1 has 9 S at 3.60 to 4.19 Å [1 more S at 4.47 Å]. Cs2 has 9 S at 3.56 to 3.99 Å. Cd has 4 S at 2.60 to 2.65 Å [CdS₄ tetrahedron, angles 100 to 117°]. Ge1, Ge2 and Ge3 have 4 S at 2.22 to 2.38 Å [GeS₄ tetrahedron, angles 95 to 117°]. S1 and S5 have 1 Ge at 2.22 to 2.24 Å, 1 Cd at 2.60 to 2.63 Å (Ge–S–Cd 99 to 105°) and 2 Cs at 3.60 to 3.82 Å. S2 and S7 have 2 Ge at 2.32 to 2.38 Å (85 to 104° apart) and 3 Cs at 3.72 to 4.19 Å. S3 has 1 Ge at 2.23 Å, 1 Cd at 2.65 Å (Ge–S–Cd 99°) and 3 Cs (1 at 3.80, 1 at 3.89 and 1 at 3.99 Å). S4 and S6 have 2 Ge at 2.32 to 2.38 Å (85 to 105° apart) and 2 Cs at 3.70 to 4.06 Å. S8 has 1 Ge at 2.22 Å, 1 Cd at 2.62 Å (Ge–S–Cd 105°) and 1 Cs at 3.56 Å. The shortest Ge–Ge distance is 3.16 Å and Cd–Ge 3.70 Å.", "Formation energy: −0.759 eV per atom, from bcc Cs (space group Im-3m), hcp Cd (space group P6_3/mmc), Ge (space group Fd-3m) and orthorhombic S₈ (space group Fddd).", "Magnetism: no moments survive from a start with parallel spins.", "Band gap (vdW-DF2): 1.76 eV, direct, at Γ. The valence bands are as high at a point near k = (0, 0.33, 0), to within 0.01 eV. Here k is in the reciprocal axes of the conventional cell."]}, "run_times": {"this_calculation": ["The learned potential PET-MAD, first guess at the structure, which DFT may not use (56 atoms): 31 s on 4 vCPUs (Intel Xeon).", "VASP, vdW-DF2 single point, 2 runs (56 atoms): 13 min (4 k-points, spin-polarised, light settings) and 15 min (12 k-points) on 32 vCPUs (Intel Xeon).", "The learned potential PET-OMat, finite-difference Hessian to precondition DFT's relaxation (56 atoms): 29 s on 4 vCPUs (AMD EPYC).", "VASP, vdW-DF2 relaxation (56 atoms, 4 k-points, 5 steps): 33 min on 32 vCPUs (Intel Xeon).", "VASP, vdW-DF2 single point with band energies (56 atoms, 8 k-points, bands at 44 k-points): 63 min on 32 vCPUs (Intel Xeon).", "Together these used 66 vCPU-hours."]}}